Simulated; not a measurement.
{"material": "amorphous Zr₅₈Hf₂₇La₁₅ oxide", "nominal_atomic_percent": {"Hf": 9.23, "La": 5.13, "O": 65.81, "Zr": 19.83}, "how_its_cells_were_made": "The learned potential PET-MAD-S 1.6 cooled 6 melts of about 100 atoms (starting temperature 4100 to 4500 K) at 90 to 98 K/ps, with its pressure corrected to DFT's, to 45% of their starting temperature, and then to 300 K in a few ps. VASP, in r²SCAN+rVV10 without spin, then relaxed each glass's atoms and volume at 0 K. Springs kept the hot anions from pairing. So fast a quench leaves more disorder than a real glass has, and the composition may really crystallise or unmix.", "cells": 6, "density": {"method": "The volume that VASP's r²SCAN+rVV10 gave after the learned potential's quench.", "known_error": "It was 4% from the measured density (root mean square) in 45 oxide glasses and dense films.", "g_per_cm3": 6.69}, "thermal_conductivity": {"method": "Calculated by the harmonic theory of Allen and Feldman, in r²SCAN+rVV10 without spin, by our plane-wave PAW DFT code. That relaxed each cell's atoms again at its volume, to 0.003 eV/Å, and found its force constants by perturbation theory, at 500 eV and Γ. They were interpolated to 4×4×4 wavevectors, with the long-ranged forces of the Born charges. A mode's diffusivity sums its couplings to the others by the heat flux, and we gave that sum's delta function a Gaussian's standard deviation of 1.1 meV, which is four spacings of the lower half of the modes. The modes have Bose–Einstein statistics, and the structure is frozen at every temperature. Anharmonicity, the long free paths of sound waves, any electrons' heat and a film's interfaces are left out.", "known_error": "It usually reads low, and it failed its check on films. For about 55 bulk oxide glasses at room temperature, it gave a median 0.8 of the measured value, and 0.65 to 1.1 for eight in ten. About a quarter of those were measured as diffusivities, which we multiplied by our own heat capacities. For 19 oxide and nitride films the median was 0.8 too, but that range was 0.5 to 1.6, and it predicted the changes between one laboratory's films no better than assuming none. In–Zn and In–Ga–Zn oxides read 0.45 to 0.75, and no oxide of Hf or Zr could be checked. Other temperatures are nearly unchecked, and the cold values can be much lower still, as Si₃N₄'s was at 100 K.", "numerical_tests": "In tests on three to fourteen oxide cells each, other k-points, a higher cutoff or HSE06 moved the value at 300 K by under 2%. Twice the atoms moved Al₂O₃'s by 2%, and SiO₂'s by −1 ± 8%. VASP's force constants, with our own sum, agreed within 3% in two cells.", "at_300_k_w_per_m_k": 0.902, "its_standard_error_over_the_cells": 0.01, "by_cell_at_300_k_w_per_m_k": {"1": 0.922, "2": 0.885, "3": 0.874, "4": 0.915, "5": 0.887, "6": 0.931}, "thermal_diffusivity_at_300_k_mm2_per_s": 0.366, "by_temperature_w_per_m_k": {"100 K": 0.442, "150 K": 0.621, "200 K": 0.75, "250 K": 0.84, "300 K": 0.902, "400 K": 0.978, "500 K": 1.02, "600 K": 1.04}}, "minimum_thermal_conductivity": {"method": "Cahill and Pohl's formula, for comparison, with the speeds of sound from Voigt's averages of VASP's r²SCAN+rVV10 elastic constants. For those a learned potential proposed how the ions follow a strain.", "known_error": "For about 75 oxides and nitrides, the value at 300 K was a median 1.0 times the measured one, and 0.7 to 1.6 for eight in ten. Such cells' Young's moduli average about a fifth under the measured ones, so the speeds are probably a tenth low.", "longitudinal_and_transverse_speeds_km_per_s": [5.23, 2.69], "at_300_k_w_per_m_k": 0.95, "at_high_temperature_w_per_m_k": 1.1}, "thermodynamics": {"method": "Our harmonic sums over the same r²SCAN+rVV10 modes of our DFT code, at constant volume.", "known_error": "They weren't checked against measurements. They leave out anharmonicity, expansion, the glass transition and the configurational entropy.", "heat_capacity_j_per_g_k": {"100 K": 0.151, "150 K": 0.23, "200 K": 0.292, "250 K": 0.336, "300 K": 0.368, "400 K": 0.408, "500 K": 0.43, "600 K": 0.443}, "vibrational_entropy_at_300_k_j_per_k_and_mole_of_atoms": 20.2, "zero_point_energy_mev_per_atom": 65.5}, "vibrations": {"method": "Our sums over the same harmonic r²SCAN+rVV10 modes and Allen–Feldman diffusivities of our DFT code, with the cells pooled. A participation ratio is 1 where all atoms share a mode's energy equally.", "known_error": "They weren't checked against measurements. In four cells of various glasses, VASP's wavenumbers agreed within about 5 cm⁻¹ (root mean square). So small a cell describes the lowest band poorly, and overstates a localised mode's participation ratio.", "columns": ["per cent of the modes", "their mean diffusivity in mm²/s", "per cent of the conductivity at 300 K", "their mean participation ratio at Γ", "per cent of the infrared intensity at Γ, by the Born charges of every cell"], "by_wavenumber_per_cm": {"0 to 50": [1.7, 0.847, 5.1, 0.16, 0.2], "50 to 100": [7.1, 0.532, 13.3, 0.23, 0.9], "100 to 150": [9.6, 0.437, 14.5, 0.28, 2.0], "150 to 200": [9.1, 0.403, 12.2, 0.36, 4.4], "200 to 250": [8.9, 0.353, 10.1, 0.41, 7.8], "250 to 300": [8.5, 0.327, 8.5, 0.42, 11.2], "300 to 350": [8.1, 0.319, 7.5, 0.41, 17.8], "350 to 400": [7.2, 0.327, 6.4, 0.37, 13.9], "400 to 450": [7.5, 0.327, 6.3, 0.37, 13.9], "450 to 500": [7.6, 0.297, 5.3, 0.35, 10.9], "500 to 550": [6.8, 0.272, 4.0, 0.33, 6.3], "550 to 600": [5.4, 0.264, 2.8, 0.29, 4.9], "600 to 650": [3.1, 0.217, 1.2, 0.28, 1.9], "650 to 700": [3.5, 0.272, 1.5, 0.28, 1.4], "700 to 750": [3.5, 0.218, 1.1, 0.22, 1.3], "750 to 800": [1.9, 0.128, 0.3, 0.12, 0.8], "800 to 850": [0.4, 0.057, 0.0, 0.07, 0.2]}}, "dielectric_response": {"method": "Perturbation theory in r²SCAN+rVV10 by our DFT code, on a shifted 2×2×2 mesh, with the ions' part from the harmonic modes at Γ. One soft mode can dominate that part in a cell, so these are medians over every cell.", "known_error": "These weren't themselves checked against measurements. In 356 oxide cells both constants were a median 2% above those of a method in VASP, whose static constant erred by about 25% against measured oxides. That one was 1.6 to 1.8 times too high for five of nine films with much La or Zr, and only 0.4 to 0.6 of the four highest measured constants, those of Nb₂O₅, SrTa₂O₆, LaLuO₃ and a bismuth borate.", "electronic_dielectric_constant": 4.55, "static_dielectric_constant": 23.8, "mean_born_charges_e": {"Hf": 4.99, "La": 4.33, "O": -2.58, "Zr": 5.11}}, "run_times": ["r²SCAN+rVV10 relaxation, perturbation theory with a field and Allen–Feldman sums in our DFT code, 6 runs (97 to 102 atoms): 655 to 804 s each on 16 vCPUs (AMD EPYC)."]}